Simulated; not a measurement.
{"formula": "La2BiInO7", "space_group": "Imma", "property": "Seebeck coefficient against doping and temperature", "of": {"carriers": "electrons"}, "method": {"name": "Boltzmann equation at a constant relaxation time, on HSE06's bands with spin–orbit coupling, as our own script fitted them to its levels and r²SCAN's", "program": "The DFT code and BoltzTraP2 26.3.1", "known_error": "In our only tests with gaps over 1 eV in r²SCAN, on three oxides and TiCoSb, whose gaps reach 2.2 eV, it fell short of all 14 measured coefficients, typically by a third."}, "notes": ["BoltzTraP2 interpolated the bands from 97 k-points that symmetry leaves distinct, and misses further points near the edges by about 1 meV.", "Each mass is that of one parabolic band with as many electrons and the same conductivity or Seebeck coefficient.", "The values without an axis are for grains of all orientations side by side.", "While one sign of carrier conducts, the coefficient depends on how the relaxation time changes with energy, and not on its length. The second set of values has scattering in proportion to the density of states, which in doped crystals missed measurements by more, nearly always falling short, and sometimes had the wrong sign.", "The highest power factor is sought among the dopings of 10¹⁷ to 10²¹ per cm³ that give the coefficient the carriers' own sign, and leave the Fermi level within 0.5 eV of the gap.", "Doping only moves the Fermi level in the static crystal's bands, which is crude at 10²¹ per cm³. Phonon drag and polarons are left out, and whether the crystal can be so doped or so heated isn't calculated.", "The remaining notes are on the crystal's structure and ground state.", "The gap of an oxide of Zn, Cd, In or tetravalent Sn in r²SCAN is often half the real one."], "caution": "Some of these results are doubtful; see the notes after them.", "structure": {"cell": {"a": 7.649, "b": 7.818, "c": 10.889}, "sites": [["La", "4a", 0, 0, 0], ["La", "4c", 0.25, 0.25, 0.25], ["Bi", "4b", 0, 0, 0.5], ["In", "4d", 0.25, 0.25, 0.75], ["O", "4e", 0, 0.25, 0.1264], ["O", "4e", 0, 0.25, 0.4209], ["O", "4e", 0, 0.25, 0.8427], ["O", "16j", 0.2043, 0.033, 0.6255]], "relaxed_in": "r²SCAN", "starting_structure": "a guess, made by putting other elements into another crystal's structure, and relaxing or resizing it with learned potentials"}, "values": {"net_doping_per_cm3": [1e+18, 1e+19, 1e+20, 1e+21], "seebeck_coefficient_microvolt_per_K": {"300 K": [-384, -195, -61, null], "600 K": [-476, -281, -114, null], "900 K": [-532, -335, -155, null]}, "seebeck_coefficient_with_scattering_by_density_of_states_microvolt_per_K": {"300 K": [-331, -150, -33, null], "600 K": [-421, -228, -68, null], "900 K": [-472, -277, -100, null]}, "seebeck_coefficient_by_axis_microvolt_per_K": {"a": {"300 K": [-384, -195, -61, null], "600 K": [-476, -281, -113, null], "900 K": [-531, -335, -154, null]}, "b": {"300 K": [-383, -195, -61, null], "600 K": [-476, -281, -114, null], "900 K": [-532, -336, -157, null]}, "c": {"300 K": [-384, -196, -61, null], "600 K": [-476, -281, -113, null], "900 K": [-531, -335, -155, null]}}, "conductivity_over_relaxation_time_1e18_per_ohm_m_s": {"300 K": [0.064, 0.63, 5.6, null], "600 K": [0.059, 0.59, 5.3, null], "900 K": [0.055, 0.54, 5.0, null]}, "conductivity_over_relaxation_time_by_axis_1e18_per_ohm_m_s": {"a": {"300 K": [0.07, 0.69, 6.2, null], "600 K": [0.065, 0.65, 5.9, null], "900 K": [0.06, 0.6, 5.5, null]}, "b": {"300 K": [0.057, 0.56, 5.0, null], "600 K": [0.053, 0.53, 4.8, null], "900 K": [0.049, 0.49, 4.5, null]}, "c": {"300 K": [0.063, 0.62, 5.6, null], "600 K": [0.059, 0.58, 5.3, null], "900 K": [0.055, 0.54, 5.0, null]}}, "fermi_level_above_the_conduction_band_bottom_eV": {"300 K": [-0.05, 0.02, 0.17, null], "600 K": [-0.16, -0.03, 0.15, null], "900 K": [-0.29, -0.1, 0.12, null]}, "conductivity_mass_in_electron_masses": {"300 K": [0.44, 0.45, 0.5, null], "600 K": [0.48, 0.48, 0.53, null], "900 K": [0.51, 0.52, 0.56, null]}, "seebeck_mass_in_electron_masses": {"300 K": [0.43, 0.43, 0.45, null], "600 K": [0.44, 0.44, 0.45, null], "900 K": [0.45, 0.45, 0.46, null]}, "highest_power_factor_over_relaxation_time_1e10_W_per_m_K2_s": {"300 K": 2.6, "600 K": 7.0, "900 K": 12}, "doping_at_that_power_factor_per_cm3": {"300 K": 2e+19, "600 K": 7e+19, "900 K": 1e+20}, "seebeck_coefficient_at_that_power_factor_microvolt_per_K": {"300 K": -133, "600 K": -137, "900 K": -143}, "gap_of_these_bands_eV": 2.19}, "ground_state": {"method": "r²SCAN", "program": "dft", "energy_above_hull_meV_per_atom": 0, "magnetic_order": "none"}, "notes_on_the_results": {"notes": ["The bands are r²SCAN's, corrected by a fit to HSE06's own levels at 36 k-points. Near the edges the fit misses a point that is left out of it by about 4 meV, on average.", "The bands have a gap of 2.19 eV, against a gap of 1.39 eV in r²SCAN with spin–orbit coupling. HSE06 places f bands only roughly, so these results would be unreliable if the narrow f bands of La lay near a band edge, which this calculation doesn't tell.", "Within 0.3 eV of their bottom, the conduction bands have minima at Γ (one valley).", "A null Seebeck coefficient at one doping is where the Fermi level would lie over 0.5 eV beyond the gap, which wasn't calculated."]}, "run_times": {"this_property": ["r²SCAN+SOC single point with band energies, 4 runs (22 atoms, 3×3×3 k-mesh): from 17 s (bands at 6 k-points) to 73 s (bands at 63 k-points) on 16 vCPUs, summing to 2.7 min.", "Gaussian-process model of a hybrid's correction to the bands, 3 runs: 1 to 2 s each on 4 vCPUs (AMD EPYC), summing to 4 s.", "HSE06+SOC single point with band energies, 4 runs (22 atoms, 16 k-points, light settings): from 49 s (bands at 6 k-points) to 1.8 min (bands at 9 k-points) on 32 vCPUs, summing to 6.1 min.", "BoltzTraP2, band interpolation and Boltzmann transport (22 atoms, 8 bands, 97 irreducible k-points): 5 s on 4 vCPUs (AMD EPYC).", "BoltzTraP2, band interpolation and search for valleys (22 atoms, 8 bands, 97 irreducible k-points): 3 s on 4 vCPUs (AMD EPYC).", "Together these used 4.0 vCPU-hours."]}}